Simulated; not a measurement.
{"formula": "Hf4Co3Rh", "space_group": "R-3m", "property": "orbital make-up of the electronic states", "method": {"name": "r²SCAN, with Löwdin's projections of the states", "program": "our DFT code", "known_error": "In our tests on 61 crystals, our DFT code and VASP agreed within 0.05 eV on a centre and 1 point on a share nine times in ten, but another choice of orbitals often changes a share by 10 to 60% of itself, and typically moves a centre by 0.1 eV, or by 0.3 for an early metal's d and 0.7 for a metal's p."}, "notes": ["Our DFT code projects the states on free atoms' orbitals, made orthogonal by Löwdin's method, and our own script averages over energy, so counts and shares are approximate.", "A shell's centre is the mean energy of the middle 80% of its filled states, over all its element's atoms, and its marks are the means around their 10% and 90% points. Its count includes its share of the bonds, so a formally empty shell has one too.", "Energies are from the Fermi level, and states are counted down to −12 eV, or −17 for Hf 5d. A shell may have gaps between its marks, so its centre is a mean and needn't be a level. Weight in a distant band can pull a mark far out, and the centre too.", "Densities of states are of both spins, and are converged to about 5%, except beside narrow peaks and in dips. Those at the Fermi level are averaged over about 0.1 eV, so beside a steep edge they take in its tail.", "The rest of the states lies in shells that aren't named, such as most elements' outer s, or in no orbital, as between the atoms. Most metals' empty p shells aren't projected on, so their neighbours' counts and shares take in part of that weight.", "These states are calculated without spin–orbit coupling, which would split Hf 5d.", "The remaining notes are on the crystal's structure and ground state.", "r²SCAN puts the magnetic metals Cr, Fe and Co too low in energy beside many of their compounds, so one that has been made can seem unstable, most of all where that element is among its competing phases.", "r²SCAN can give a metal moments that are too large, or that the real one lacks, and can choose the wrong order."], "structure": {"cell": {"a": 4.517, "c": 22.161}, "sites": [["Hf", "6c", 0, 0, 0.1232], ["Hf", "6c", 0, 0, 0.373], ["Co", "3a", 0, 0, 0], ["Co", "6c", 0, 0, 0.2504], ["Rh", "3b", 0, 0, 0.5]], "relaxed_in": "r²SCAN", "starting_structure": "a calculated one from the Alexandria database"}, "values": {"filled_shells": {"Hf 5d": {"electrons_per_atom": 3.1, "centre_eV": -2.77, "lower_mark_eV": -4.8, "upper_mark_eV": -0.7}, "Co 3d": {"electrons_per_atom": 7.7, "centre_eV": -2.59, "lower_mark_eV": -4.1, "upper_mark_eV": -1.5}, "Rh 4d": {"electrons_per_atom": 8.2, "centre_eV": -3.66, "lower_mark_eV": -4.8, "upper_mark_eV": -2.2}}, "states_at_the_fermi_level_per_eV_per_atom": 0.41, "mean_states_per_eV_per_atom_in_ranges_from_the_fermi_level": {"−1.5 to 0 eV": 0.55, "−0.3 to 0 eV": 0.41, "0 to 0.3 eV": 0.47, "0 to 1.5 eV": 0.89}, "shares_at_the_fermi_level_percent": {"Hf 5d": 63, "Co 3d": 14, "Rh 4d": 4, "the rest": 19}, "states_at_the_fermi_level_per_eV_per_atom_of_its_element": {"Hf 5d": 0.51, "Co 3d": 0.15, "Rh 4d": 0.13}}, "ground_state": {"method": "r²SCAN", "program": "our DFT code", "energy_above_hull_meV_per_atom": 19, "magnetic_order": "ferromagnetic"}, "notes_on_the_results": {"notes": ["Within 1.5 eV of the Fermi level the density of states, per eV and atom and averaged over about 0.1 eV, is highest (1.60) at the upper end of that range. Within 1.5 eV of the Fermi level it is lowest (0.38) at −0.60 eV."]}, "run_times": {"this_property": ["Our DFT code, r²SCAN single point with density of states (8 atoms, 9×9×9 k-mesh, 17×17×17 k-mesh for the density of states, spin-polarised): 78 s on 16 vCPUs (AMD EPYC)."]}}